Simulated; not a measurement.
{"formula": "ZrO2", "space_group": "P2_1/c", "property": "point defect", "of": {"defect": "Sc on Zr's site"}, "method": {"name": "HSE06 supercell at one k-point, with the atoms held where r²SCAN left them after a search in PBEsol, and corrected for its size", "program": "VASP 6.6.1, with our DFT code for the band gap and the permittivities, and pydefect 0.10.1 for the correction", "known_error": "Only two deep acceptors' levels were checked, which were 0.06 and 0.13 eV deeper than measured; it binds localised holes less deeply than our study in r²SCAN, by up to 2 eV in the widest gaps."}, "notes": ["Charges from +3 to −1 were calculated, in a supercell of 72 atoms whose images lie 9.6 Å apart. There, at one mean-value k-point, away from Γ, VASP relaxed 15 defect structures with PBEsol, and then, with r²SCAN, the best at each charge that the defect held. A relaxation stops, often at its first step in the second functional, once it is predicted to gain under 4 meV more in the first or 8 meV in the second, and that gain is counted. One that runs out of steps may have up to 50 meV left. The size correction (after Kumagai and Oba) uses a static permittivity of 17 to 23 by axis.", "VASP then ran HSE06 on four of the defect's structures and on the perfect cell, with the atoms held. Those are the states that were stable in r²SCAN or might become so, with any other spin that lay lowest in PBEsol but that neither of the two could hold, and the hybrid hasn't tested any other charge. The valence-band top is the perfect cell's highest level, moved by r²SCAN's step from its k-point to the true top, and the gap of 5.2 eV is HSE06's by our DFT code.", "Where Sc has a partly filled d or f shell, its levels are less sure, since its structures and spins come from semilocal functionals, and a hybrid too can misplace such a shell.", "This Sc has no valence electron left to give once the defect's charge is −1, so at +1 the further holes are on the host's atoms. Only the nearest neighbours are listed, so longer bonds may be left out.", "The remaining notes are on the crystal's structure and ground state.", "The gap in r²SCAN is typically 20 to 30% too narrow, by our tests."], "caution": "Some of these results are doubtful; see the notes after them.", "values": {"host_band_gap_eV": 5.21, "stable_charges": [2, 1, -1], "transition_levels": [{"charges": "+2/+1", "above_valence_band_eV": 0.56, "below_conduction_band_eV": 4.64}, {"charges": "+1/-1", "above_valence_band_eV": 0.81, "below_conduction_band_eV": 4.39}]}, "structure": {"cell": {"a": 5.154, "b": 5.226, "c": 5.331, "beta": 99.41}, "sites": [["Zr", "4e", 0.2239, 0.0421, 0.2903], ["O", "4e", 0.0503, 0.7573, 0.0222], ["O", "4e", 0.4311, 0.1671, 0.6554]], "relaxed_in": "r²SCAN", "starting_structure": "a calculated one from the Open Quantum Materials Database"}, "ground_state": {"method": "r²SCAN", "program": "our DFT code", "energy_above_hull_meV_per_atom": 0, "magnetic_order": "none"}, "notes_on_the_results": {"notes": ["As the Fermi level rises through the gap, the defect's charge goes from +2 to +1, then −1. (+2/+1) lies 0.56 eV above the valence-band top and 4.64 eV below the conduction-band bottom. (+1/−1) lies 0.81 eV above the valence-band top and 4.39 eV below the conduction-band bottom. It takes more than one electron at once (negative U), and there the charge 0 lies 0.22 eV higher.", "Counting from the valence-band top, the study from r²SCAN's energies, in the same gap, has (+2/+1) at 0.71 eV; (+1/0) at 0.73 eV; (0/−1) at 0.76 eV. That study's energy at a charge of 0 isn't plain r²SCAN's, whose self-interaction tends to spread a carrier. The trapped hole's energy is taken from its orbital, as calculated in the same structure without that carrier.", "At a charge of −1, it has 7 O at 2.07 to 2.33 Å, where Zr had 7 O at 2.05 to 2.27 Å. At a charge of +1, it has 7 O at 2.10 to 2.20 Å, where Zr had 7 O at 2.05 to 2.27 Å, and 2 O atoms have moved 0.7 Å off their sites, and two O have formed a bond of 1.50 Å. At a charge of +2, with one unpaired electron and 79% of the atoms' spin on two O, it has 7 O at 2.08 to 2.20 Å, where Zr had 7 O at 2.05 to 2.27 Å, and lies 0.3 Å off the site, and 2 O atoms have moved 0.8 Å off their sites, and two O have formed a bond of 1.39 Å.", "At a charge of +2, HSE06 leaves a force of 2.4 eV/Å, net of any in the perfect cell, on an atom, so that state might gain up to some tenths of an eV by relaxing. With self-interaction taken out, the study in r²SCAN traps a hole 0.76 eV from the valence-band top, at a charge of 0. Methods can differ by half an eV or more on such a carrier, even on one structure.", "HSE06 often makes so wide a gap too narrow, by a few tenths of an eV or, in the widest, by over 2 eV, so levels may lie further from one edge or both than is given, and one just inside the true gap may be missed.", "The remaining notes are on the crystal's structure and ground state.", "The crystal's relaxation moved far from the starting structure."]}, "run_times": {"this_property": ["Our DFT code, r²SCAN single point (12 atoms, 72 k-points): 22 s on 4 vCPUs (Intel Xeon).", "Our DFT code, HSE06 single point with band energies (12 atoms, 40 k-points, bands at 3 k-points): 31 s on 16 vCPUs (AMD EPYC).", "Our DFT code, r²SCAN single point with band energies (12 atoms, 126 k-points, bands at 4 k-points): 12 s on 4 vCPUs (Intel Xeon).", "Our DFT code, r²SCAN DFPT Γ-point phonons, permittivity and Born charges with their ground state (12 atoms, 72 k-points, further k-points of its own for the field's response): 23 s on 16 vCPUs (AMD EPYC).", "pydefect, finite-size charge corrections, 26 runs: 2 to 4 s each on 4 vCPUs, summing to 67 s.", "Its runs, timed or not, include those on the perfect crystal, and the semilocal search for the defect's structures."]}}